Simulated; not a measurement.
{"film": "amorphous InGaZnO₄ of low density (5.24 g/cm³)", "defect": "one H in an oxygen vacancy", "method": "Plane-wave PAW DFT in VASP 6.6.1, with the potentials In_d, Ga_d_GW, Zn, O and H, at 450 eV, in a periodic amorphous cell of about 72 metal atoms, made self-consistent at the one k-point (¼, ¼, ¼). Each run begins with a rough one in PBEsol, which in a charged cell gives a BRMIX warning, as it starts from neutral atoms. Every run is a single point at a structure that r²SCAN relaxed in our DFT code, in a cell that a learned potential had quenched. A defect's structure is a minimum from a search about one site. It needn't be the lowest there, nor its charge the stable one. The cell has one defect for about 100 O, and a uniform background cancels any charge. Its O are matched to the perfect film's by the least movement, which also names any vacant site, and a distance from the defect is from the nearest of that site and its H. r²SCAN and LAK are meta-GGAs, and HSE06 is a screened hybrid. A hyperfine coupling, as ESR or ENDOR sees it, is between the cell's one unpaired electron and a nucleus, with the atoms at rest, scalar relativity and no spin–orbit coupling. It has an isotropic (Fermi contact) part and a dipolar one, and its principal values include both. The core's polarisation is included for O, and left out for the metals. The nuclear g-factors are 5.586 for ¹H, −0.758 for ¹⁷O, 1.231 for ¹¹⁵In, 1.344 for ⁶⁹Ga and 0.350 for ⁶⁷Zn, from PySCF's table. An atom's spin is that within its own sphere, so the atoms' spins add up to less than one, and H's small sphere holds only about 37% of a neutral H atom's. The spread is the share of the atoms over which the spin lies, by the participation ratio of their spins' sizes. The pattern's standard deviation is that in field of all the ESR lines together, resolved splittings included, from the couplings of all the cell's In, Ga and H, taken as those isotopes, over all directions, at a g of 2 and in a much greater field. It isn't one line's width, and where one nucleus gives most of it, ESR may see separate lines. In, Ga and Zn count as bonded to O within 2.65, 2.35 and 2.5 Å, and to H within 2.45, 2.2 and 2.25, and H to O within 1.3.", "film's_making": "The film is modelled by 8 cubic, periodic and stoichiometric cells of 168 atoms, with no surface and no hydrogen of their own. A learned potential cooled each from a melt, at 10 K/ps from 1,900 to 700 K, in a swollen box that it then released, which left it less dense, with wider voids. r²SCAN relaxed the cells to zero pressure, though a cube keeps a shear stress of about 1 GPa, and aged them: it put a vacancy (neutral, and +2) or a proton at each O, or a hydride beside each metal atom, relaxed, undid that and relaxed again, and kept any form that was over 0.04 eV lower with no O–O or metal–metal bond. A wider search can still find lower ones. A sputtered or ALD film isn't made so, and its structure may differ.", "known_errors": "Such a form is almost never the stable one, and many sites have none. Of about 2,100, 99% lay over the mean of the two neighbouring charges in HSE06, and a neutral H atom by 1.7 to 3.2 eV. In eight small radicals in r²SCAN, each element's largest principal values were on average within 3% of those of PySCF with all electrons. In another, whose spin lies in a p orbital of O, r²SCAN's isotropic part there was 50% too large, and HSE06's 4%. At a Zn with spin in its d shell, the core's term that is left out can exceed the isotropic coupling. In six defects' cells in r²SCAN, four k-points moved the largest isotropic coupling by at most 3%, though in three the gap closed, so a larger cell, which wasn't tried, might not hold the electron so. LAK's and HSE06's values are at r²SCAN's structure, and would differ at their own. No second code has repeated a film.", "lab_check": "Against the largest principal values at ten nuclei, of interstitial Zn in ZnSe, H in CaF₂, muonium in MgO and the radicals ZnH, GaO and InO, HSE06's median miss was 5%, with eight within 30%, which passes our bars of 15% and three quarters. r²SCAN's was 5%, and LAK's 6%. But the only Ga and In among them, in GaO and InO, were 46 and 68% too small in HSE06, 30 and 44% in r²SCAN, and 10 and 12% in LAK. We found no measured coupling of a vacancy, or in a film.", "series": "Hyperfine couplings: single H atoms in oxygen vacancies in amorphous InGaZnO₄ of low density (5.24 g/cm³)", "cell": {"name": "cell 1, site 128, from a later search", "atoms_with_no_defect": "In24 Ga24 Zn24 O96", "side_Å": 13.43, "film's_density_g/cm³": 5.24}, "charge": "0", "hydrogen_is": "H on metal", "metals_about_the_vacant_site_in_the_perfect_film": "GaZn2", "atoms_within_4_Å_of_the_defect_or_described_below,_by_their_numbers_in_this_cell,_xyz_in_Å": "the vacant site: 2.30 0.35 0.86; H 167: 0.00 0.00 0.00; Zn 55: 1.16 -0.05 -1.03; Ga 46: 1.85 1.75 1.66; Zn 70: 2.77 -0.97 1.91; Zn 61: -1.73 -0.68 -0.69; O 151: -2.28 0.38 0.98; O 89: -0.73 -2.47 -0.59; O 152: 0.97 2.60 0.28; O 83: 2.36 -1.49 -1.15; O 98: 3.44 2.59 2.01; O 84: -1.87 0.96 -1.82; O 138: 1.04 1.20 -2.45; In 16: -0.32 2.48 -1.55; O 104: -0.49 -2.02 2.28; O 131: 2.26 -0.61 3.81; O 126: 0.73 1.86 3.11; Zn 50: 1.29 -2.87 -0.28; O 92: 2.11 -2.82 1.57; O 86: 4.62 -1.65 1.99; Ga 26: -2.45 2.19 1.12; In 22: -2.08 -0.75 2.71; Ga 27: 3.95 -1.11 -1.90; O 129: 4.40 0.71 -1.98; O 78: 5.92 0.95 1.48; O 128: -1.46 3.43 0.06; Ga 42: 5.07 2.22 2.84; In 15: 5.94 0.57 -0.58; O 103: 5.42 -1.47 -0.80; In 21: -0.59 3.45 3.73", "electrons": "one more than O²⁻, OH⁻, H⁻ and H₂ need", "spin's_spread": {"r²SCAN": 0.046, "LAK": 0.047, "HSE06": 0.041}, "atom_with_the_most_spin_in_its_sphere": {"r²SCAN": "Ga 46", "LAK": "Ga 46", "HSE06": "Ga 46"}, "nuclei,_which_are_any_H_and_the_atoms_with_the_most_spin_or_contact_density": [{"nucleus": "¹H of atom 167", "neighbours_(and_how_many_O_each_metal_has)": "Zn at 1.56 Å (2 O), Zn at 1.99 Å (4 O); nearest O at 2.50 and 2.64 Å", "spin_in_s,_p_and_d": {"r²SCAN": "0.019 0.000 0.000", "LAK": "0.019 0.000 0.000", "HSE06": "0.017 0.000 0.000"}, "isotropic_coupling_MHz": {"r²SCAN": 75.5, "LAK": 75.4, "HSE06": 64.1}, "principal_values_MHz": {"r²SCAN": [73.3, 73.7, 79.4], "LAK": [73.3, 73.7, 79.3], "HSE06": [61.6, 62.1, 68.8]}}, {"nucleus": "⁶⁹Ga of atom 46", "neighbours": "O at 1.83, 1.83 and 1.84 Å; nearest metal Zn at 2.89 Å", "from_the_defect_Å": 1.68, "in_the_perfect_film": "O at 1.82, 1.83, 1.83 and 1.85 Å; nearest metal Zn at 3.09 Å", "moved_from_there_Å": 0.16, "spin_in_s,_p_and_d": {"r²SCAN": "0.055 0.085 0.011", "LAK": "0.054 0.083 0.010", "HSE06": "0.058 0.091 0.012"}, "isotropic_coupling_MHz": {"r²SCAN": 1025, "LAK": 1019, "HSE06": 1067}, "principal_values_MHz": {"r²SCAN": [967, 968, 1140], "LAK": [958, 959, 1141], "HSE06": [1006, 1006, 1189]}}, {"nucleus": "⁶⁷Zn of atom 70", "neighbours": "O at 1.97, 1.99 and 1.99 Å; nearest metal Ga at 2.89 Å", "from_the_defect_Å": 1.75, "in_the_perfect_film": "O at 1.88, 1.97, 1.98 and 2.02 Å; nearest metal Ga at 2.98 Å", "moved_from_there_Å": 0.14, "spin_in_s,_p_and_d": {"r²SCAN": "0.063 0.052 0.003", "LAK": "0.064 0.053 0.002", "HSE06": "0.064 0.053 0.003"}, "isotropic_coupling_MHz": {"r²SCAN": 286, "LAK": 277, "HSE06": 282}, "principal_values_MHz": {"r²SCAN": [276, 278, 305], "LAK": [266, 267, 297], "HSE06": [272, 273, 301]}}, {"nucleus": "¹⁷O of atom 98", "neighbours_(and_how_many_O_each_metal_has)": "Ga at 1.83 Å (3 O), Ga at 1.86 Å (5 O), Zn at 1.99 Å (5 O)", "from_the_defect_Å": 2.77, "in_the_perfect_film": "Ga at 1.83 Å (4 O), Ga at 1.85 Å (5 O), Zn at 1.96 Å (5 O)", "moved_from_there_Å": 0.21, "spin_in_s,_p_and_d": {"r²SCAN": "0.005 0.061 0.000", "LAK": "0.005 0.065 0.000", "HSE06": "0.005 0.057 0.000"}, "isotropic_coupling_MHz": {"r²SCAN": -39.2, "LAK": -41.8, "HSE06": -38.1}, "principal_values_MHz": {"r²SCAN": [-26.9, -27.2, -63.7], "LAK": [-29.4, -29.8, -66.1], "HSE06": [-26.2, -26.6, -61.5]}}, {"nucleus": "¹⁷O of atom 131", "neighbours_(and_how_many_O_each_metal_has)": "Ga at 1.82 Å (4 O), Zn at 1.99 Å (3 O), In at 2.11 Å (5 O)", "from_the_defect_Å": 3.1, "in_the_perfect_film": "Ga at 1.81 Å (4 O), Zn at 2.02 Å (4 O), In at 2.10 Å (5 O)", "moved_from_there_Å": 0.03, "spin_in_s,_p_and_d": {"r²SCAN": "0.005 0.046 0.000", "LAK": "0.005 0.048 0.000", "HSE06": "0.005 0.044 0.000"}, "isotropic_coupling_MHz": {"r²SCAN": -48.3, "LAK": -49.8, "HSE06": -46.6}, "principal_values_MHz": {"r²SCAN": [-39.1, -39.1, -66.7], "LAK": [-40.7, -41.0, -67.6], "HSE06": [-37.7, -37.8, -64.4]}}, {"nucleus": "⁶⁷Zn of atom 55", "neighbours": "O at 1.88 and 1.89 Å; H at 1.56 Å; nearest metal Zn at 2.93 Å", "from_the_defect_Å": 1.56, "in_the_perfect_film": "O at 1.86, 1.87, 1.96 and 2.39 Å; nearest metal Ga at 2.71 Å", "moved_from_there_Å": 1.0, "spin_in_s,_p_and_d": {"r²SCAN": "-0.002 0.005 0.009", "LAK": "-0.003 0.004 0.010", "HSE06": "-0.002 0.006 0.007"}, "isotropic_coupling_MHz": {"r²SCAN": -9.5, "LAK": -13.7, "HSE06": -9.8}, "principal_values_MHz": {"r²SCAN": [-5.8, -10.3, -12.4], "LAK": [-9.9, -14.7, -16.6], "HSE06": [-6.5, -10.7, -12.4]}}, {"nucleus": "¹¹⁵In of atom 21", "neighbours": "O at 2.05, 2.07, 2.14, 2.16 and 2.20 Å; nearest metal Zn at 3.04 Å", "from_the_defect_Å": 5.11, "in_the_perfect_film": "O at 2.05, 2.07, 2.13, 2.14 and 2.20 Å; nearest metal Zn at 3.05 Å", "moved_from_there_Å": 0.03, "spin_in_s,_p_and_d": {"r²SCAN": "0.002 0.002 0.001", "LAK": "0.002 0.002 0.001", "HSE06": "0.002 0.002 0.001"}, "isotropic_coupling_MHz": {"r²SCAN": 52.0, "LAK": 44.3, "HSE06": 42.9}, "principal_values_MHz": {"r²SCAN": [49.0, 49.9, 57.3], "LAK": [41.2, 41.9, 49.7], "HSE06": [39.9, 40.6, 48.2]}}], "ESR_pattern's_standard_deviation_mT": {"whole": {"r²SCAN": 41.6, "LAK": 41.3, "HSE06": 43.1}, "without_the_nucleus_that_adds_most": {"r²SCAN": 6.6, "LAK": 5.7, "HSE06": 5.2}}, "run_times": ["r²SCAN single point with spin, and hyperfine couplings, in VASP (168 atoms): 3,031 s on 16 vCPUs (AMD EPYC).", "LAK single point with spin, and hyperfine couplings, in VASP (168 atoms): 1,684 s on 16 vCPUs (Intel Xeon).", "HSE06 single point with spin, and hyperfine couplings, in VASP (168 atoms): 3,780 s on 32 vCPUs (AMD EPYC)."]}